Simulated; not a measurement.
{"material": "amorphous SiO₂/largely crystalline HfO₂ with an oxide layer of 50% La and 50% Ra", "family": "dipole layers between amorphous silica and largely crystalline hafnia", "design": {"dopant": "La", "codopant": "Ra", "share": 50}, "added_cations_1e14_per_cm2": {"La": 3.63, "Ra": 3.63}, "method": "Learned potentials made this structure. NEP89 quenched the two films, and PET-MAD relaxed them, and then, with every mass set to 25 u, melted the middle of the stack at 5000 K, held it at 3200 K for 4.5 ps, cooled it to 1400 K in 9 ps and then to 100 K, and relaxed it. r²SCAN at 500 eV (PAW, Γ point, dipole correction) then relaxed it for up to 12 steps, towards 0.12 eV/Å. Atoms tagged 0 stayed where the potentials put them, and those tagged 2 moved as one body. The undoped stacks' and crystalline oxides' values were calculated beforehand in the DFT code, with the same PAW files. A threshold shift is the vacuum step of a blank, which is the same stack with a layer of HfO₂, less this stack's.", "check_against_measurements": "This method missed its check: for six elements, differences between mean shifts were 0.32 V off, where 0.25 was allowed and predicting no change gives 0.44. That supports a large change's direction, and not its size. The other quantities are unchecked. No measured shift was compared for Ra.", "limits": "There is no silicon channel, gate metal or fixed charge, and the layer was put at the interface by hand. The potentials have no explicit long-range electrostatics. PET-MAD's energies favour large dipoles more than r²SCAN's do, so it probably exaggerates differences between layers. The slab's free faces can set its gap. The melt's height is fixed by an assumed volume for each oxide, which the added thickness mostly repeats.", "note": "This is one small glass. Its step scatters from glass to glass by 0.6 to 1.2 V, depending on the layer, so only the mean of many is a prediction. A state's shares are as the DFT code divides it among the atoms, and another division would give other shares.", "zero_of_the_shifts": "The blank only adds HfO₂ to HfO₂, which should shift nothing, yet its vacuum step lies 0.26 ± 0.05 V from that of the stack with no layer, for an unknown cause. So the zero of these shifts is unsure by about that much, and those from the blank were mostly more negative than the measured ones.", "threshold_shift_of_all_cells_V": {"mean": -1.103, "standard_error": 0.084, "cells": 127, "mean_from_the_stack_with_no_layer": -0.842}, "r2SCAN": {"vacuum_step_hafnia_less_silica_eV": -2.11, "slab_gap_eV": 3.064, "highest_filled_state_shares": {"Si": 0.04, "O": 0.92, "Hf": 0.0, "Ra": 0.03, "La": 0.01}, "lowest_empty_state_shares": {"Si": 0.0, "O": 0.43, "Hf": 0.56, "Ra": 0.0, "La": 0.0}, "threshold_shift_V": 0.63, "largest_force_left_eV_per_angstrom": 0.101, "dopants": {"La": {"effective_coordination_number": 4.69, "oxygen_bond_angstrom": 2.372, "share_of_its_oxygens_on_Si": 0.63, "share_of_its_oxygens_on_Hf": 0.32}, "Ra": {"effective_coordination_number": 5.2, "oxygen_bond_angstrom": 2.78, "share_of_its_oxygens_on_Si": 0.55, "share_of_its_oxygens_on_Hf": 0.5}}, "Si_O_Si_bridges": 41, "oxygens_on_one_Si": 14, "O_O_bonds": 0}, "structure_from_the_learned_potentials": {"cell_angstrom": [10.5, 10.5, 30.0], "elements": "Si O Si O O O O O O Si O O Si O O O Si O O O Si O O O Si O O O O O Si O Si Si Si Si Si Si O O O O O Si Si O O O Si O O Si O Si Si O O Si O Si O O O O Si O O O O O Si O O Hf O O O O O O O O Hf Hf O Hf O O Hf O O O O O O O O O Hf Hf Hf Hf Hf Hf Hf O Hf O O O O O Hf Hf Hf Hf O O O Hf O O O Hf O O O Hf O O O O O Hf Hf O O O O Hf O Hf O O O O Ra O O La Ra O O O Ra O O Ra La La O La", "tags": "001010011000010001111111000001010000111000110110110101100110010001101110211221221112112121212112221212111221111211212211222211222212122112121221111111111111111111", "positions_angstrom": [[4.132, 8.754, 5.97], [2.688, 8.373, 5.268], [1.147, 1.919, 13.96], [7.721, 10.191, 6.331], [0.662, 1.612, 15.464], [3.812, 10.216, 6.578], [1.936, 1.716, 6.088], [4.858, 2.162, 10.302], [0.255, 6.676, 12.398], [5.612, 3.394, 6.682], [0.353, 2.418, 8.178], [10.269, 0.332, 6.684], [8.254, 7.881, 8.505], [9.499, 2.62, 10.378], [8.756, 3.938, 7.94], [3.432, 5.638, 8.388], [9.342, 2.672, 8.772], [2.485, 1.057, 10.821], [5.55, 8.196, 11.441], [7.061, 3.875, 10.426], [4.261, 8.877, 10.779], [4.638, 4.738, 10.583], [5.473, 5.013, 20.886], [1.322, 6.27, 9.952], [0.407, 1.832, 6.64], [3.043, 1.366, 8.358], [9.001, 9.326, 8.488], [4.945, 4.82, 6.258], [0.233, 7.231, 5.589], [0.628, 9.651, 11.65], [9.237, 6.753, 6.028], [3.422, 7.778, 9.98], [8.638, 3.799, 6.313], [2.546, 6.866, 9.013], [3.883, 5.871, 6.833], [1.753, 7.31, 6.115], [0.222, 5.8, 11.062], [6.85, 3.165, 16.66], [4.497, 10.157, 9.845], [9.83, 2.774, 5.812], [2.514, 5.866, 5.938], [5.71, 3.415, 8.286], [8.304, 2.943, 15.956], [1.967, 10.429, 11.843], [7.04, 8.724, 6.112], [8.708, 4.012, 12.461], [2.111, 3.188, 13.914], [8.46, 1.379, 8.294], [5.506, 3.637, 9.894], [10.409, 2.071, 12.885], [4.424, 7.41, 6.858], [7.928, 4.902, 11.305], [5.634, 8.903, 5.308], [7.118, 7.686, 11.478], [9.976, 3.186, 11.808], [9.16, 6.843, 7.651], [8.917, 5.226, 5.6], [3.754, 1.118, 9.792], [7.726, 7.579, 9.978], [3.354, 1.25, 6.789], [6.888, 8.104, 7.634], [9.22, 5.524, 10.473], [7.098, 3.296, 6.016], [4.581, 2.198, 6.278], [8.854, 0.055, 7.444], [1.966, 0.586, 13.377], [8.044, 7.281, 15.325], [1.863, 7.658, 7.735], [7.076, 6.108, 11.986], [8.593, 7.901, 17.832], [8.122, 8.509, 16.349], [8.114, 7.74, 5.365], [9.314, 1.531, 24.678], [6.934, 1.57, 19.578], [8.305, 5.22, 20.892], [6.505, 1.528, 24.728], [9.314, 5.033, 24.675], [8.198, 8.427, 20.866], [1.575, 3.28, 22.916], [4.07, 8.529, 24.679], [6.06, 6.935, 19.294], [3.115, 6.405, 18.894], [4.898, 10.448, 17.278], [0.109, 10.278, 24.304], [8.231, 3.17, 19.255], [4.277, 3.315, 20.621], [4.065, 1.536, 24.674], [5.708, 3.259, 19.18], [7.942, 1.53, 23.205], [5.449, 1.534, 20.954], [4.106, 6.779, 22.719], [0.437, 0.205, 18.686], [9.32, 8.531, 24.678], [0.366, 4.939, 20.878], [2.978, 3.228, 19.014], [4.062, 5.033, 24.679], [6.504, 5.029, 24.729], [4.1, 3.286, 22.719], [6.912, 4.875, 19.453], [5.359, 6.78, 24.305], [7.242, 8.623, 19.104], [2.693, 5.031, 23.203], [9.695, 3.27, 20.642], [9.907, 6.745, 20.653], [4.211, 6.616, 20.524], [6.825, 3.28, 22.915], [0.112, 6.78, 24.3], [5.55, 3.501, 15.815], [8.259, 1.484, 21.13], [8.329, 10.486, 19.056], [2.916, 1.51, 21.059], [9.351, 3.279, 22.721], [1.632, 4.942, 19.04], [1.687, 1.617, 19.39], [7.942, 5.03, 23.204], [4.201, 10.422, 20.614], [9.354, 10.278, 22.721], [1.255, 5.03, 24.726], [9.119, 9.648, 15.788], [9.738, 10.28, 20.567], [1.254, 1.529, 24.732], [6.511, 8.531, 24.73], [6.828, 10.279, 22.913], [5.354, 3.28, 24.302], [6.693, 9.198, 16.908], [5.781, 10.07, 19.325], [6.83, 6.781, 22.918], [5.362, 10.278, 24.303], [1.578, 10.28, 22.916], [4.104, 10.277, 22.722], [0.286, 8.565, 20.607], [9.354, 6.781, 22.718], [0.097, 6.343, 18.82], [2.697, 8.531, 23.205], [2.691, 1.53, 23.205], [7.125, 4.67, 17.434], [2.966, 4.998, 21.037], [1.581, 6.782, 22.911], [0.396, 3.121, 18.922], [0.105, 3.279, 24.305], [3.996, 0.823, 15.825], [7.946, 8.53, 23.206], [1.261, 8.528, 24.728], [3.523, 8.537, 20.888], [3.366, 0.346, 18.742], [3.287, 9.368, 12.037], [3.183, 5.267, 12.492], [6.647, 1.634, 17.435], [1.574, 4.797, 17.068], [9.403, 1.127, 16.947], [1.479, 8.371, 17.754], [0.69, 4.259, 11.534], [0.311, 1.509, 20.919], [1.361, 8.452, 14.983], [9.789, 5.137, 15.766], [7.962, 8.604, 12.437], [4.047, 8.772, 16.74], [5.487, 6.409, 16.162], [3.209, 3.463, 15.994], [3.225, 9.372, 14.614], [3.63, 5.428, 14.971], [9.987, 8.665, 13.429]]}, "structure_after_r2SCAN": {"cell_angstrom": [10.5, 10.5, 30.0], "elements": "Si O Si O O O O O O Si O O Si O O O Si O O O Si O O O Si O O O O O Si O Si Si Si Si Si Si O O O O O Si Si O O O Si O O Si O Si Si O O Si O Si O O O O Si O O O O O Si O O Hf O O O O O O O O Hf Hf O Hf O O Hf O O O O O O O O O Hf Hf Hf Hf Hf Hf Hf O Hf O O O O O Hf Hf Hf Hf O O O Hf O O O Hf O O O Hf O O O O O Hf Hf O O O O Hf O Hf O O O O Ra O O La Ra O O O Ra O O Ra La La O La", "tags": "001010011000010001111111000001010000111000110110110101100110010001101110211221221112112121212112221212111221111211212211222211222212122112121221111111111111111111", "positions_angstrom": [[4.132, 8.754, 5.97], [2.688, 8.373, 5.268], [1.436, 1.971, 13.875], [7.721, 10.191, 6.331], [1.126, 1.679, 15.427], [3.812, 10.216, 6.578], [1.936, 1.716, 6.088], [4.908, 2.136, 10.286], [0.374, 6.544, 12.442], [5.612, 3.394, 6.682], [0.353, 2.418, 8.178], [10.269, 0.332, 6.684], [8.254, 7.881, 8.505], [9.533, 2.559, 10.375], [8.756, 3.938, 7.94], [3.432, 5.638, 8.388], [9.342, 2.672, 8.772], [2.55, 0.997, 10.78], [5.648, 8.165, 11.412], [7.109, 3.816, 10.439], [4.372, 8.849, 10.716], [4.696, 4.74, 10.555], [6.242, 4.669, 20.882], [1.35, 6.291, 9.967], [0.407, 1.832, 6.64], [3.043, 1.366, 8.358], [9.001, 9.326, 8.488], [4.945, 4.82, 6.258], [0.233, 7.231, 5.589], [0.771, 9.643, 11.76], [9.237, 6.753, 6.028], [3.482, 7.762, 9.951], [8.638, 3.799, 6.313], [2.546, 6.866, 9.013], [3.883, 5.871, 6.833], [1.753, 7.31, 6.115], [0.285, 5.731, 11.064], [7.511, 2.918, 16.635], [4.585, 10.135, 9.779], [9.83, 2.774, 5.812], [2.514, 5.866, 5.938], [5.71, 3.415, 8.286], [8.947, 2.74, 15.902], [2.129, 10.401, 11.869], [7.04, 8.724, 6.112], [8.818, 3.936, 12.452], [2.31, 3.305, 13.798], [8.46, 1.379, 8.294], [5.55, 3.615, 9.896], [10.625, 2.055, 12.873], [4.424, 7.41, 6.858], [8.004, 4.829, 11.314], [5.634, 8.903, 5.308], [7.214, 7.623, 11.499], [10.089, 3.123, 11.78], [9.16, 6.843, 7.651], [8.917, 5.226, 5.6], [3.813, 1.093, 9.76], [7.793, 7.556, 9.988], [3.354, 1.25, 6.789], [6.888, 8.104, 7.634], [9.276, 5.49, 10.484], [7.098, 3.296, 6.016], [4.581, 2.198, 6.278], [8.854, 0.055, 7.444], [2.284, 0.646, 13.346], [8.862, 7.154, 15.29], [1.863, 7.658, 7.735], [7.15, 6.039, 11.985], [9.405, 7.7, 17.82], [8.845, 8.324, 16.39], [8.114, 7.74, 5.365], [10.157, 1.162, 24.67], [7.681, 1.221, 19.571], [9.099, 4.841, 20.898], [7.348, 1.16, 24.72], [10.158, 4.665, 24.667], [8.992, 8.084, 20.848], [2.418, 2.911, 22.908], [4.913, 8.161, 24.671], [6.827, 6.607, 19.316], [3.846, 6.033, 18.89], [5.544, 10.108, 17.234], [0.952, 9.909, 24.296], [8.992, 2.821, 19.233], [5.036, 2.972, 20.614], [4.908, 1.167, 24.666], [6.475, 2.916, 19.216], [8.786, 1.162, 23.197], [6.212, 1.165, 20.951], [4.949, 6.41, 22.711], [1.172, -0.156, 18.705], [10.164, 8.163, 24.67], [1.163, 4.563, 20.846], [3.713, 2.878, 19.038], [4.905, 4.665, 24.671], [7.347, 4.66, 24.721], [4.943, 2.918, 22.711], [7.67, 4.539, 19.447], [6.202, 6.412, 24.296], [7.986, 8.293, 19.09], [3.537, 4.663, 23.195], [10.47, 2.913, 20.613], [10.697, 6.375, 20.628], [4.974, 6.263, 20.485], [7.668, 2.912, 22.907], [0.955, 6.412, 24.292], [6.188, 3.261, 15.835], [9.04, 1.149, 21.122], [9.055, 10.166, 19.061], [3.694, 1.137, 21.058], [10.194, 2.91, 22.713], [2.364, 4.572, 18.934], [2.451, 1.24, 19.387], [8.785, 4.662, 23.196], [4.97, 10.053, 20.594], [10.197, 9.91, 22.712], [2.099, 4.662, 24.718], [9.671, 9.586, 15.822], [10.522, 9.913, 20.51], [2.098, 1.161, 24.724], [7.354, 8.163, 24.722], [7.672, 9.911, 22.904], [6.198, 2.912, 24.294], [7.361, 8.831, 16.964], [6.513, 9.725, 19.3], [7.673, 6.413, 22.91], [6.205, 9.91, 24.295], [2.421, 9.912, 22.908], [4.948, 9.908, 22.713], [1.07, 8.194, 20.579], [10.198, 6.413, 22.71], [0.798, 5.957, 18.795], [3.54, 8.163, 23.196], [3.534, 1.162, 23.197], [7.783, 4.395, 17.445], [3.769, 4.648, 21.069], [2.424, 6.414, 22.902], [1.132, 2.717, 18.883], [0.948, 2.91, 24.297], [4.625, 0.635, 15.892], [8.79, 8.162, 23.198], [2.105, 8.16, 24.719], [4.298, 8.168, 20.938], [4.08, -0.061, 18.747], [3.438, 9.342, 11.996], [3.294, 5.482, 12.435], [7.388, 1.379, 17.419], [2.269, 4.467, 17.003], [10.087, 1.039, 17.013], [2.15, 7.998, 17.714], [0.782, 4.191, 11.444], [1.096, 1.148, 20.926], [1.845, 8.38, 14.901], [10.517, 4.869, 15.537], [8.06, 8.475, 12.519], [4.678, 8.528, 16.538], [6.246, 6.171, 15.964], [3.844, 3.284, 15.689], [3.654, 9.378, 14.553], [4.276, 5.22, 14.791], [10.186, 8.541, 13.47]]}, "run_times": ["melt and quench of 2 cells with the learned potential PET-MAD, 64 runs (162 atoms): 2,928 to 5,736 s each on 4 vCPUs (AMD EPYC, Intel Xeon).", "r²SCAN relaxation, 128 runs (162 atoms): 255 to 2,929 s each on 16 vCPUs (AMD EPYC, Intel Xeon).", "HSE06 single point, 4 runs (162 atoms): 498 to 577 s each on 16 vCPUs (AMD EPYC)."]}